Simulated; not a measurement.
{"material": "amorphous Hf₅₀La₃₄Al₁₆ oxynitride with 21% N", "nominal_atomic_percent": {"Al": 6.19, "Hf": 19.35, "La": 13.16, "N": 12.87, "O": 48.42}, "how_its_cells_were_made": "The learned potential PET-MAD-S 1.6 cooled 6 melts of about 100 atoms (starting temperature 4400 to 4500 K) at 96 to 99 K/ps, with its pressure corrected to DFT's, to 45% of their starting temperature, and then to 300 K in a few ps. VASP, in r²SCAN+rVV10 without spin, then relaxed each glass's atoms and volume at 0 K. Springs kept the hot anions from pairing. So fast a quench leaves more disorder than a real glass has, and the composition may really crystallise or unmix.", "cell": "Number 4 of 6. One cell's values scatter about the glass's.", "atoms_in_the_cell": {"Al": 6, "Hf": 20, "La": 13, "N": 13, "O": 49}, "structure": {"method": "A learned potential's quench, last relaxed in r²SCAN+rVV10 by our DFT code.", "cubic_cell_side_angstrom": 11.211, "positions_angstrom": {"Al": [[4.28, 10.37, 2.85], [0.09, 4.86, 0.89], [10.58, 3.01, 9.76], [1.87, 9.45, 1.01], [5.79, 6.76, 6.5], [2.69, 7.97, 3.64]], "Hf": [[1.76, 6.97, 10.41], [1.05, 1.69, 1.54], [10.62, 7.7, 2.6], [4.12, 8.57, 9.21], [3.22, 2.16, 4.61], [0.95, 2.61, 6.86], [9.58, 0.0, 7.64], [8.2, 1.12, 10.65], [8.29, 5.58, 4.62], [8.73, 2.42, 2.52], [2.51, 3.24, 10.1], [3.44, 4.9, 1.85], [9.25, 2.52, 5.62], [9.33, 10.6, 2.59], [5.72, 7.18, 3.63], [8.94, 8.5, 5.57], [6.04, 3.64, 4.41], [4.29, 9.1, 5.77], [1.84, 10.74, 9.63], [4.83, 5.53, 9.96]], "La": [[4.79, 0.75, 8.28], [3.27, 5.26, 6.92], [10.53, 5.69, 8.15], [6.55, 9.33, 0.52], [7.37, 8.52, 8.51], [1.03, 8.45, 7.05], [0.83, 11.04, 4.81], [7.1, 3.63, 8.19], [0.49, 5.1, 4.37], [6.77, 0.12, 4.92], [5.29, 1.96, 1.42], [10.11, 8.87, 10.5], [7.6, 5.72, 0.75]], "N": [[2.63, 9.04, 10.6], [3.15, 6.74, 8.89], [6.83, 2.19, 3.3], [5.23, 9.26, 3.96], [0.94, 3.3, 8.77], [2.4, 9.09, 5.16], [10.73, 1.27, 6.5], [6.78, 5.32, 3.35], [7.67, 4.02, 5.8], [9.86, 7.01, 4.4], [1.54, 1.67, 3.43], [4.36, 6.82, 5.34], [7.22, 7.21, 5.47]], "O": [[10.51, 9.79, 6.21], [8.12, 1.48, 6.97], [0.71, 8.09, 0.86], [8.14, 2.86, 0.66], [0.08, 10.42, 8.79], [1.29, 11.08, 0.53], [9.14, 1.04, 4.1], [6.54, 1.68, 9.78], [3.78, 6.71, 2.69], [4.96, 10.87, 1.32], [2.84, 1.25, 9.61], [2.39, 1.25, 6.24], [11.06, 9.73, 3.08], [8.29, 7.58, 10.45], [9.22, 8.9, 1.5], [7.86, 0.16, 1.22], [6.49, 7.53, 1.8], [4.3, 0.73, 3.65], [0.25, 5.59, 10.54], [10.63, 3.92, 6.25], [4.18, 3.59, 3.25], [4.08, 3.73, 9.03], [5.62, 5.56, 7.75], [9.34, 7.6, 7.44], [5.41, 7.45, 10.36], [9.29, 4.03, 9.13], [0.4, 7.65, 9.15], [8.04, 10.04, 6.82], [4.87, 2.81, 5.85], [9.84, 1.44, 9.54], [0.04, 3.15, 0.26], [8.47, 10.47, 9.64], [10.08, 5.86, 1.69], [5.28, 8.23, 7.44], [2.96, 9.98, 8.11], [5.12, 10.86, 6.39], [2.86, 5.24, 11.04], [1.4, 4.65, 2.08], [2.09, 3.75, 5.49], [2.81, 9.4, 2.46], [2.85, 2.6, 0.81], [8.26, 9.72, 4.03], [5.53, 10.06, 9.52], [5.1, 4.62, 0.72], [1.19, 7.13, 3.38], [1.1, 6.19, 6.54], [6.75, 4.98, 9.99], [10.26, 1.14, 1.79], [9.55, 3.79, 3.73]]}}, "density": {"method": "The volume that VASP's r²SCAN+rVV10 gave after the learned potential's quench.", "known_error": "It was 4% from the measured density (root mean square) in 45 oxide glasses and dense films.", "g_per_cm3": 7.66}, "thermal_conductivity": {"method": "Calculated by the harmonic theory of Allen and Feldman, in r²SCAN+rVV10 without spin, by our plane-wave PAW DFT code. That relaxed the cell's atoms again at its volume, to 0.003 eV/Å, and found its force constants by perturbation theory, at 500 eV and Γ. They were interpolated to 4×4×4 wavevectors, with the long-ranged forces of the Born charges. A mode's diffusivity sums its couplings to the others by the heat flux, and we gave that sum's delta function a Gaussian's standard deviation of 1 meV, which is four spacings of the lower half of the modes. The modes have Bose–Einstein statistics, and the structure is frozen at every temperature. Anharmonicity, the long free paths of sound waves, any electrons' heat and a film's interfaces are left out.", "known_error": "It usually reads low, and it failed its check on films. For about 55 bulk oxide glasses at room temperature, it gave a median 0.8 of the measured value, and 0.65 to 1.1 for eight in ten. About a quarter of those were measured as diffusivities, which we multiplied by our own heat capacities. For 19 oxide and nitride films the median was 0.8 too, but that range was 0.5 to 1.6, and it predicted the changes between one laboratory's films no better than assuming none. In–Zn and In–Ga–Zn oxides read 0.45 to 0.75, and no oxide of Hf or Zr could be checked. Other temperatures are nearly unchecked, and the cold values can be much lower still, as Si₃N₄'s was at 100 K.", "at_300_k_w_per_m_k": 0.756, "along_x_y_and_z_at_300_k_w_per_m_k": [0.741, 0.764, 0.764], "by_temperature_w_per_m_k": {"100 K": 0.398, "150 K": 0.534, "200 K": 0.635, "250 K": 0.706, "300 K": 0.756, "400 K": 0.818, "500 K": 0.852, "600 K": 0.872}}, "dielectric_response": {"method": "Perturbation theory in r²SCAN+rVV10 by our DFT code, on a shifted 2×2×2 mesh, with the ions' part from the harmonic modes at Γ. One soft mode can dominate that part in a cell.", "known_error": "These weren't themselves checked against measurements. In 356 oxide cells both constants were a median 2% above those of a method in VASP, whose static constant erred by about 25% against measured oxides. That one was 1.6 to 1.8 times too high for five of nine films with much La or Zr, and only 0.4 to 0.6 of the four highest measured constants, those of Nb₂O₅, SrTa₂O₆, LaLuO₃ and a bismuth borate.", "electronic_dielectric_constant": 4.65, "static_dielectric_constant": 22.1, "mean_born_charges_e": {"Al": 2.79, "Hf": 4.61, "La": 4.25, "N": -3.02, "O": -2.55}}, "run_times": ["r²SCAN+rVV10 relaxation, perturbation theory with a field and Allen–Feldman sums in our DFT code (101 atoms): 852 s on 16 vCPUs (AMD EPYC)."]}